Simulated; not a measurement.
{"material": "amorphous SiO₂/largely crystalline HfO₂ with an oxide layer of 50% Ce and 50% Yb, at 3.6×10¹⁴ cations/cm²", "family": "thinner and thicker dipole layers between amorphous silica and largely crystalline hafnia", "design": {"dopant": "Ce", "codopant": "Yb", "share": 50, "cations": 4}, "added_cations_1e14_per_cm2": {"Ce": 1.81, "Yb": 1.81}, "method": "Learned potentials made this structure. NEP89 quenched the two films, and PET-MAD relaxed them, and then, with every mass set to 25 u, melted the middle of the stack at 5000 K, held it at 3200 K for 4.5 ps, cooled it to 1400 K in 9 ps and then to 100 K, and relaxed it. r²SCAN in VASP at 420 eV (PAW, Γ point, dipole correction) then relaxed it for up to 12 steps, towards 0.12 eV/Å. Atoms tagged 0 stayed where the potentials put them, and those tagged 2 moved as one body. A threshold shift is the vacuum step of a blank, which is the same stack with a layer of HfO₂, less this stack's. The learned potential is poor for open 4f shells, so it melted Lu in place of Yb, and only the DFT relaxation tells the two apart. There Yb is trivalent, with its 4f electrons held in the core, so their levels are left out of the gap. Our DFT code has no PAW file of Eu, Gd or Yb with 4f in the core, so VASP calculated these cells. The undoped ones are our DFT code's. The blank's layer has as many cations as this one. What HSE06 adds to the blank is taken from a blank with eight. No cell was tested for whether bonds still join the silica to the hafnia.", "check_against_measurements": "At this dose the method failed its check. With La, Al and Y, mean shifts from the blank were 0.165 V off, where predicting no shift gives 0.166, though the three came out in the measured order. From the stack with no layer, which wasn't the check's zero, they were 0.05 V off. The measured values were interpolated or scaled from other doses, and the other elements and quantities are unchecked at this one. No measured shift was compared for Ce. No measured shift was compared for Yb.", "limits": "There is no silicon channel, gate metal or fixed charge, and the layer was put at the interface by hand. The potentials have no explicit long-range electrostatics. PET-MAD's energies favour large dipoles more than r²SCAN's do, so it probably exaggerates differences between layers. The slab's free faces can set its gap. The melt's height is fixed by an assumed volume for each oxide, which the added thickness mostly repeats.", "note": "This is one small glass. Its step scatters from glass to glass by 0.6 to 1.2 V, depending on the layer, so only the mean of many is a prediction. A state's shares are of its weight inside VASP's PAW spheres, and another division would give other shares.", "zero_of_the_shifts": "The blank only adds HfO₂ to HfO₂, which should shift nothing, yet its vacuum step lies 0.21 ± 0.05 V from that of the stack with no layer, for an unknown cause. So the zero of these shifts is unsure by about that much, and those from the blank were mostly more negative than the measured ones.", "threshold_shift_of_all_cells_V": {"mean": -0.228, "standard_error": 0.074, "cells": 122, "mean_from_the_stack_with_no_layer": -0.015}, "r2SCAN": {"vacuum_step_hafnia_less_silica_eV": -0.822, "slab_gap_eV": 0.558, "highest_filled_state_shares": {"O": 0.95, "Si": 0.0, "Hf": 0.05, "Ce": 0.0, "Yb": 0.0}, "lowest_empty_state_shares": {"O": 0.01, "Si": 0.0, "Hf": 0.0, "Ce": 0.99, "Yb": 0.0}, "threshold_shift_V": -1.057, "largest_force_left_eV_per_angstrom": 0.182, "dopants": {"Ce": {"effective_coordination_number": 4.23, "oxygen_bond_angstrom": 2.215, "share_of_its_oxygens_on_Si": 0.73, "share_of_its_oxygens_on_Hf": 0.64}, "Yb": {"effective_coordination_number": 5.33, "oxygen_bond_angstrom": 2.212, "share_of_its_oxygens_on_Si": 0.18, "share_of_its_oxygens_on_Hf": 0.91}}, "Si_O_Si_bridges": 41, "oxygens_on_one_Si": 15, "O_O_bonds": 0}, "structure_from_the_learned_potentials": {"cell_angstrom": [10.5, 10.5, 28.0], "elements": "O Si Si O O Si Si O O Si O O O O O O Si Si O O O O O Si O O O O O Si O O Si Si Si O O O O O Si O Si O O Si O Si O O O O O O Si Si Si O Si O Si O O O O O Si Si Si O O O O O Hf O O O O O Hf O Hf O Hf O O O O Hf O O O O O Hf O Hf Hf O Hf O O Hf Hf O O O O Hf O O Hf O O Hf Hf O Hf Hf O Hf Hf O O O Hf O O O O Hf O Hf O O Hf Hf O O O O O O Ce O O O Ce O O Yb O Yb O", "tags": "10001001011011011111001100001111101001110010110010011001110010110010011122221221212122121122222112222121121211221221121211111121211221122211111111111111111", "positions_angstrom": [[1.122, 2.47, 10.79], [0.858, 0.258, 6.581], [0.683, 7.931, 6.233], [0.767, 7.976, 7.864], [9.153, 3.435, 10.436], [5.648, 7.048, 6.488], [1.409, 3.101, 6.646], [3.278, 5.518, 12.543], [6.904, 7.275, 5.436], [4.909, 2.351, 15.585], [1.206, 7.049, 12.775], [8.52, 2.298, 8.109], [3.376, 2.47, 16.149], [8.28, 9.138, 16.222], [2.857, 6.079, 7.953], [3.024, 10.469, 12.329], [1.773, 5.803, 11.959], [7.142, 0.893, 11.679], [8.941, 7.634, 11.245], [1.845, 9.24, 10.247], [10.346, 3.455, 6.388], [1.143, 9.414, 5.699], [4.265, 9.395, 10.082], [9.377, 9.196, 11.123], [4.306, 6.373, 5.832], [8.108, 4.556, 6.887], [7.948, 8.412, 7.52], [8.141, 2.042, 5.636], [9.938, 2.429, 12.743], [7.928, 2.813, 9.53], [7.246, 5.441, 11.782], [1.928, 6.114, 10.364], [5.641, 9.047, 10.841], [8.178, 8.204, 5.9], [0.252, 8.139, 13.443], [1.36, 10.481, 8.104], [1.685, 6.778, 5.705], [8.12, 0.823, 17.788], [6.619, 9.478, 9.536], [8.384, 10.353, 11.641], [8.206, 0.493, 6.189], [6.148, 6.028, 7.636], [2.176, 3.346, 15.397], [6.993, 0.261, 7.284], [0.551, 4.703, 12.01], [3.051, 10.246, 10.686], [1.627, 2.932, 8.233], [8.802, 3.104, 6.712], [9.926, 9.433, 9.631], [5.395, 8.51, 7.217], [6.852, 3.969, 9.138], [7.125, 1.643, 10.253], [4.555, 6.06, 10.139], [9.749, 0.4, 6.703], [2.838, 5.842, 6.359], [2.306, 2.607, 9.663], [7.783, 6.609, 10.777], [6.451, 7.58, 10.96], [6.639, 9.308, 7.952], [1.596, 1.596, 6.013], [10.404, 3.319, 11.482], [2.412, 4.269, 6.073], [3.081, 1.207, 9.927], [7.101, 2.049, 12.798], [9.667, 7.594, 5.71], [8.064, 9.692, 5.194], [3.187, 5.547, 9.49], [0.899, 9.18, 8.954], [7.376, 5.182, 8.204], [8.175, 6.126, 9.277], [0.698, 3.348, 16.189], [3.246, 3.914, 9.79], [4.518, 6.584, 20.994], [4.188, 8.334, 22.805], [3.039, 10.084, 22.379], [6.997, 4.834, 22.759], [8.678, 6.488, 17.438], [9.441, 8.337, 22.802], [7.039, 10.088, 20.8], [2.06, 2.687, 13.913], [0.376, 1.334, 21.273], [5.984, 6.044, 13.994], [5.632, 4.834, 21.281], [4.673, 8.24, 12.3], [3.042, 3.084, 22.377], [1.744, 4.84, 22.755], [6.228, 4.872, 18.979], [7.045, 6.578, 20.798], [5.857, 1.279, 19.249], [9.838, 1.592, 16.7], [4.515, 3.084, 20.986], [4.514, 10.087, 20.995], [9.767, 6.588, 20.99], [1.743, 1.334, 22.745], [9.44, 4.84, 22.806], [4.431, 8.415, 17.003], [3.584, 6.474, 17.381], [8.295, 6.585, 22.382], [5.63, 1.336, 21.284], [9.438, 1.33, 22.801], [8.294, 3.085, 22.387], [5.885, 10.35, 11.882], [1.79, 3.088, 20.793], [1.852, 6.972, 18.465], [6.916, 6.706, 18.589], [7.046, 3.085, 20.801], [8.618, 4.949, 15.173], [9.766, 3.088, 20.997], [9.041, 3.343, 17.697], [7.032, 0.281, 15.692], [9.76, 10.084, 20.984], [6.999, 8.334, 22.751], [4.447, 5.778, 15.513], [1.79, 10.082, 20.792], [1.794, 6.584, 20.793], [9.584, 8.492, 17.7], [9.925, 4.908, 16.934], [4.184, 1.339, 22.805], [4.506, 9.589, 13.871], [3.042, 6.583, 22.38], [2.671, 4.877, 15.355], [5.098, 6.286, 12.082], [1.597, 9.577, 16.284], [8.581, 1.536, 15.223], [0.697, 5.34, 18.401], [4.155, 7.698, 15.0], [0.381, 4.838, 21.278], [5.566, 8.262, 19.021], [1.747, 8.336, 22.749], [5.768, 9.944, 17.064], [0.398, 8.165, 19.224], [8.294, 10.084, 22.381], [6.996, 1.339, 22.76], [6.831, 10.095, 18.757], [9.404, 7.587, 14.058], [4.187, 4.83, 22.8], [0.38, 8.338, 21.274], [5.628, 8.336, 21.281], [6.415, 9.245, 14.427], [0.074, 10.318, 17.513], [8.095, 8.46, 19.003], [0.016, 9.334, 12.288], [5.297, 3.825, 14.96], [2.73, 8.871, 17.911], [1.028, 0.955, 13.322], [0.867, 0.878, 15.459], [6.12, 2.131, 16.645], [0.738, 7.642, 16.747], [7.512, 3.898, 13.808], [1.173, 9.074, 14.393], [6.047, 6.86, 16.699], [6.988, 2.902, 18.512], [3.473, 9.908, 15.641], [7.575, 7.397, 15.039], [5.223, 1.048, 14.611]]}, "structure_after_r2SCAN": {"cell_angstrom": [10.5, 10.5, 28.0], "elements": "O Si Si O O Si Si O O Si O O O O O O Si Si O O O O O Si O O O O O Si O O Si Si Si O O O O O Si O Si O O Si O Si O O O O O O Si Si Si O Si O Si O O O O O Si Si Si O O O O O Hf O O O O O Hf O Hf O Hf O O O O Hf O O O O O Hf O Hf Hf O Hf O O Hf Hf O O O O Hf O O Hf O O Hf Hf O Hf Hf O Hf Hf O O O Hf O O O O Hf O Hf O O Hf Hf O O O O O O Ce O O O Ce O O Yb O Yb O", "tags": "10001001011011011111001100001111101001110010110010011001110010110010011122221221212122121122222112222121121211221221121211111121211221122211111111111111111", "positions_angstrom": [[1.088, 2.43, 10.745], [0.858, 0.258, 6.581], [0.683, 7.931, 6.233], [0.767, 7.976, 7.864], [9.157, 3.469, 10.448], [5.648, 7.048, 6.488], [1.409, 3.101, 6.646], [3.34, 5.488, 12.524], [6.904, 7.275, 5.436], [4.923, 2.262, 15.39], [1.279, 7.012, 12.826], [8.52, 2.298, 8.109], [3.421, 2.427, 16.02], [8.247, 9.003, 16.115], [2.857, 6.079, 7.953], [2.999, 10.387, 12.339], [1.817, 5.773, 11.969], [7.156, 0.85, 11.699], [8.95, 7.611, 11.22], [1.84, 9.225, 10.247], [10.346, 3.455, 6.388], [1.143, 9.414, 5.699], [4.26, 9.404, 10.037], [9.386, 9.17, 11.108], [4.306, 6.373, 5.832], [8.108, 4.556, 6.887], [7.948, 8.412, 7.52], [8.141, 2.042, 5.636], [9.922, 2.414, 12.724], [7.945, 2.826, 9.535], [7.266, 5.396, 11.686], [1.954, 6.128, 10.381], [5.625, 9.022, 10.805], [8.178, 8.204, 5.9], [0.237, 8.06, 13.433], [1.36, 10.481, 8.104], [1.685, 6.778, 5.705], [8.097, 0.725, 17.634], [6.624, 9.48, 9.53], [8.416, 10.333, 11.651], [8.206, 0.493, 6.189], [6.148, 6.028, 7.636], [2.167, 3.234, 15.271], [6.993, 0.261, 7.284], [0.606, 4.666, 12.007], [3.046, 10.229, 10.691], [1.627, 2.932, 8.233], [8.802, 3.104, 6.712], [9.926, 9.444, 9.624], [5.395, 8.51, 7.217], [6.852, 3.969, 9.138], [7.163, 1.678, 10.318], [4.576, 6.031, 10.082], [9.749, 0.4, 6.703], [2.838, 5.842, 6.359], [2.301, 2.586, 9.659], [7.806, 6.599, 10.719], [6.47, 7.551, 10.887], [6.639, 9.308, 7.952], [1.596, 1.596, 6.013], [10.424, 3.298, 11.473], [2.412, 4.269, 6.073], [3.088, 1.201, 9.955], [7.124, 1.924, 12.906], [9.667, 7.594, 5.71], [8.064, 9.692, 5.194], [3.18, 5.532, 9.476], [0.899, 9.18, 8.954], [7.376, 5.182, 8.204], [8.221, 6.122, 9.232], [0.68, 3.253, 16.04], [3.224, 3.907, 9.803], [4.436, 6.433, 20.796], [4.106, 8.183, 22.606], [2.957, 9.933, 22.18], [6.915, 4.683, 22.56], [8.644, 6.329, 17.272], [9.359, 8.186, 22.604], [6.957, 9.937, 20.601], [2.051, 2.548, 13.792], [0.294, 1.183, 21.074], [6.024, 5.932, 13.858], [5.55, 4.682, 21.082], [4.691, 8.208, 12.186], [2.96, 2.933, 22.178], [1.662, 4.689, 22.556], [6.193, 4.728, 18.784], [6.963, 6.427, 20.599], [5.812, 1.124, 19.04], [9.872, 1.435, 16.652], [4.433, 2.933, 20.787], [4.432, 9.936, 20.796], [9.685, 6.437, 20.791], [1.661, 1.183, 22.546], [9.358, 4.689, 22.607], [4.446, 8.28, 16.884], [3.552, 6.34, 17.172], [8.213, 6.434, 22.184], [5.548, 1.186, 21.085], [9.356, 1.179, 22.602], [8.212, 2.934, 22.189], [5.89, 10.322, 11.844], [1.708, 2.937, 20.594], [1.834, 6.811, 18.324], [6.889, 6.559, 18.428], [6.964, 2.934, 20.602], [8.584, 4.797, 15.026], [9.684, 2.937, 20.798], [9.015, 3.203, 17.534], [7.076, 0.168, 15.527], [9.678, 9.934, 20.786], [6.917, 8.183, 22.552], [4.379, 5.686, 15.34], [1.708, 9.93, 20.593], [1.712, 6.433, 20.594], [9.551, 8.296, 17.544], [9.906, 4.75, 16.782], [4.102, 1.188, 22.606], [4.486, 9.525, 13.786], [2.96, 6.432, 22.182], [2.625, 4.773, 15.174], [5.108, 6.268, 11.99], [1.623, 9.466, 16.3], [8.843, 1.132, 15.071], [0.65, 5.191, 18.246], [4.193, 7.581, 14.821], [0.299, 4.688, 21.079], [5.535, 8.121, 18.83], [1.665, 8.185, 22.551], [5.794, 9.813, 16.858], [0.361, 7.99, 19.048], [8.212, 9.933, 22.182], [6.914, 1.188, 22.561], [6.814, 9.957, 18.566], [9.384, 7.449, 13.982], [4.105, 4.679, 22.601], [0.298, 8.187, 21.076], [5.546, 8.185, 21.082], [6.432, 9.164, 14.275], [0.015, 10.146, 17.426], [8.058, 8.308, 18.829], [0.028, 9.251, 12.271], [5.269, 3.731, 14.717], [2.756, 8.693, 17.851], [0.872, 0.857, 13.414], [1.074, 0.838, 15.552], [6.22, 2.068, 16.365], [0.759, 7.514, 16.623], [7.419, 3.954, 13.621], [1.02, 9.072, 14.43], [6.017, 6.736, 16.548], [6.966, 2.75, 18.349], [3.468, 9.724, 15.562], [7.517, 7.35, 14.922], [5.146, 0.922, 14.473]]}, "run_times": ["melt and quench of 2 cells with the learned potential PET-MAD, 64 runs (155 atoms): 1,972 to 4,486 s each on 4 vCPUs (AMD EPYC, Intel Xeon).", "r²SCAN relaxation in VASP, 128 runs (155 atoms): 1,279 to 12,850 s each on 16 vCPUs (AMD EPYC, Intel Xeon).", "HSE06 single point in VASP, 4 runs (155 atoms): 1,274 to 2,523 s each on 16 vCPUs (AMD EPYC, Intel Xeon)."]}